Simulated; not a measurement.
{"formula": "Sb16Se21S3", "space_group": "P-1", "property": "surface energy and band edges", "of": {"face": "(1 -1 1)", "termination": "4 Se, with 3 Se at 1.42 Å beneath it as cut"}, "method": {"name": "r²SCAN+rVV10 on a slab", "program": "dft", "known_error": "In our r²SCAN tests on ten faces, ionisation energies were 0.8 eV too low on average and up to 1.7 (MgO and ZnO), and seven faces' affinities 0.4 eV off on average and up to 1.2; the surface energy is untested."}, "notes": ["The band edges are the crystal's own, and leave out the face's states in the gap.", "Layers, chains or molecules can stay where the learned potential left them, with forces under the limit, so the outer atoms' moves are unsure.", "The cut isn't flat, but goes round some atoms.", "The cut breaks only long contacts, 6.0 Sb–Se (3.22 to 3.32 Å) per nm², for the two new faces together.", "The slab is bare and stoichiometric. A learned potential (PET-OMat) chose its cut and starting positions, from which r²SCAN+rVV10 relaxed it, with its middle held. A reconstruction may have been missed.", "The values leave out spin–orbit coupling.", "The remaining notes are on the crystal's structure and ground state.", "Without spin–orbit coupling, a narrow gap in r²SCAN+rVV10 of a compound of Sb, Te, Hg or Tl can be too wide as well as too narrow."], "structure": {"cell": {"a": 14.046, "b": 14.048, "c": 14.379, "alpha": 108.29, "beta": 108.12, "gamma": 111.15}, "sites": [["Sb", "2i", 0.0374, 0.3669, 0.0291], ["Sb", "2i", 0.1047, 0.6399, 0.361], ["Sb", "2i", 0.1174, 0.1548, 0.1432], ["Sb", "2i", 0.1166, 0.2883, 0.5305], ["Sb", "2i", 0.1318, 0.0984, 0.8561], ["Sb", "2i", 0.1358, 0.9582, 0.4696], ["Sb", "2i", 0.155, 0.6147, 0.6472], ["Sb", "2i", 0.2123, 0.8844, 0.9696], ["Sb", "2i", 0.2896, 0.6173, 0.032], ["Sb", "2i", 0.3429, 0.8817, 0.358], ["Sb", "2i", 0.3628, 0.3984, 0.1414], ["Sb", "2i", 0.3682, 0.5397, 0.5307], ["Sb", "2i", 0.3833, 0.2131, 0.4689], ["Sb", "2i", 0.3842, 0.3445, 0.8531], ["Sb", "2i", 0.4035, 0.8698, 0.6456], ["Sb", "2i", 0.4604, 0.133, 0.97], ["Se", "2i", 0.0305, 0.9, 0.054], ["Se", "2i", 0.053, 0.8621, 0.7908], ["Se", "2i", 0.0972, 0.1549, 0.6286], ["Se", "2i", 0.0987, 0.6536, 0.8735], ["Se", "2i", 0.1016, 0.4743, 0.447], ["Se", "2i", 0.1381, 0.4453, 0.7101], ["Se", "2i", 0.148, 0.7811, 0.5556], ["Se", "2i", 0.1538, 0.0962, 0.3726], ["Se", "2i", 0.1534, 0.6006, 0.1298], ["Se", "2i", 0.1952, 0.3899, 0.2097], ["Se", "2i", 0.2206, 0.3514, 0.9453], ["Se", "2i", 0.3025, 0.1098, 0.7896], ["Se", "2i", 0.3459, 0.8998, 0.871], ["Se", "2i", 0.3509, 0.4056, 0.6268], ["Se", "2i", 0.3623, 0.0532, 0.2909], ["Se", "2i", 0.3904, 0.6977, 0.7104], ["Se", "2i", 0.3989, 0.3458, 0.369], ["Se", "2i", 0.4028, 0.0328, 0.5559], ["Se", "2i", 0.4059, 0.8506, 0.1272], ["Se", "2i", 0.4451, 0.638, 0.2116], ["Se", "2i", 0.4721, 0.6016, 0.9486], ["S", "2i", 0.1203, 0.8086, 0.3025], ["S", "2i", 0.2683, 0.1525, 0.0448], ["S", "2i", 0.3462, 0.7323, 0.4548]], "relaxed_in": "r²SCAN+rVV10", "starting_structure": "an ordered model of a disordered alloy, made by putting other elements into a structure from the Materials Project or the Crystallography Open Database and relaxing it with the learned potential PET-OMat", "slab": {"atoms": 240, "thickness_A": 25.0, "surface_cell": {"a": 15.88, "b": 16.65, "gamma": 90.0}}}, "values": {"surface_energy_J_per_m2": 0.27, "ionisation_energy_eV": 5.79, "electron_affinity_eV": 4.63, "gap_at_face_eV": 1.06, "filled_surface_states_above_valence_top_eV": 0.1, "tensile_surface_stress_averaged_over_directions_N_per_m": 0.2, "outer_atoms_move_out_from_slab_middle_A": {"Se": -0.19}}, "ground_state": {"method": "r²SCAN+rVV10", "program": "dft", "energy_above_hull_meV_per_atom": 2, "magnetic_order": "none"}, "notes_on_the_results": {"notes": ["HSE06 wasn't run on this slab, and so gives no band edges, but it gives the crystal a gap of 1.47 eV."]}, "run_times": {"this_property": ["The learned potential PET-OMat, first guess at the structure, which DFT may not use (80 atoms): 12 s on 4 vCPUs (AMD EPYC).", "The learned potential PET-OMat, screening and relaxations of candidate slabs, 6 runs: from 10 s (at most 128 atoms) to 11 min (at most 181 atoms, 8 faces) on 16 vCPUs (AMD EPYC), summing to 24 min.", "r²SCAN+rVV10 single point, 11 runs: from 22 s (80 atoms, 1 k-point, cell with vacuum) to 14 min (240 atoms, 4 k-points, cell with vacuum) on 16 vCPUs, summing to 52 min.", "r²SCAN+rVV10 relaxation in a fixed cell, 5 runs (cell with vacuum): from 2.1 min (80 atoms, 4 k-points, 6 steps) to 8.0 min (240 atoms, 2 k-points, 8 steps) on 16 vCPUs (AMD EPYC), summing to 27 min.", "r²SCAN+rVV10 relaxation in a fixed cell (240 atoms, 2 k-points, cell with vacuum, 8 steps): 6.8 min on 32 vCPUs (Intel Xeon).", "r²SCAN+rVV10 single point with band energies, 4 runs: from 33 s (80 atoms, 4 k-points, bands at 1 k-point) to 25 min (240 atoms, 4 k-points, bands at 14 k-points, cell with vacuum) on 16 vCPUs (AMD EPYC), summing to 39 min.", "r²SCAN+rVV10 single point with band energies (240 atoms, 4 k-points, bands at 10 k-points, cell with vacuum): 17 min on 32 vCPUs (Intel Xeon).", "HSE06 single point with band energies (80 atoms, 4 k-points, bands at 3 k-points): 5.3 min on 32 vCPUs (AMD EPYC).", "HSE06 single point (80 atoms, 1 k-point, cell with vacuum): 7.0 min on 16 vCPUs (AMD EPYC).", "Together these used 55 vCPU-hours.", "These runs were for 3 cuts of its faces together."]}}